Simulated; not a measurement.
{"formula": "YPt3Ga3", "space_group": "R-3", "property": "plasma frequency and Fermi velocity", "method": {"name": "r²SCAN", "program": "The DFT code and BoltzTraP2 26.3.1", "known_error": "In our tests on 28 metals, its plasma frequencies missed the measured ones by 13% in the median and were mostly too high, most of all in the magnets Fe and FeSn, at 1.7 and 2.6 times the measured."}, "notes": ["BoltzTraP2 interpolated the bands from 1150 irreducible k-points. The sums over the Fermi surface are at 300 K, without spin–orbit coupling. The plasma frequency is Drude's, unscreened. All electrons are taken to have one mean free path λ, which isn't calculated. Correlations that make electrons heavier are left out."], "structure": {"cell": {"a": 6.809, "c": 18.468}, "sites": [["Y", "6c", 0, 0, 0.161], ["Pt", "18f", 0.0086, 0.246, 0.5741], ["Ga", "18f", 0.0226, 0.4147, 0.3773]], "relaxed_in": "r²SCAN", "starting_structure": "a calculated one from the Alexandria database"}, "values": {"plasma_frequency_eV": 2.89, "rms_fermi_velocity_1e5_m_per_s": 4.73, "resistivity_times_mean_free_path_1e-16_ohm_m2": 30.6, "lowest_plasma_frequency_eV": 2.68, "highest_plasma_frequency_eV": 2.99, "resistivity_times_mean_free_path_along_best_axis_1e-16_ohm_m2": 29.3, "resistivity_times_mean_free_path_along_worst_axis_1e-16_ohm_m2": 33.7}, "ground_state": {"method": "r²SCAN", "program": "dft", "energy_above_hull_meV_per_atom": 80, "magnetic_order": "none"}, "notes_on_the_results": {"notes": ["The plasma frequency is 2.99 eV in the ab plane and 2.68 along c, with a root mean square of 2.89. On their own k-mesh, these sums have 0.25 states per eV and atom at the Fermi level.", "The resistivity times λ is 29.3 × 10⁻¹⁶ Ω m² in the ab plane and 33.7 along c, with a harmonic mean of 30.6."]}, "run_times": {"this_property": ["r²SCAN single point with band energies, 7 runs (14 atoms, 6×6×6 k-mesh): from 15 s (bands at 60 k-points) to 75 s (bands at 320 k-points) on 16 vCPUs (Intel Xeon), summing to 5.8 min.", "BoltzTraP2, band interpolation and Boltzmann transport, 4 runs (14 atoms): from 3 s (3 bands, 60 irreducible k-points) to 6 s (4 bands, 1,150 irreducible k-points) on 4 vCPUs (AMD EPYC), summing to 17 s.", "Together these used 94 vCPU-minutes."]}}